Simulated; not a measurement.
{"formula": "K2DySbTe4", "space_group": "P2/m", "property": "refractive index and optical absorption", "method": {"name": "r²SCAN+rVV10 by independent particles, moved to HSE06's gap, without excitons, local fields, phonons or spin–orbit coupling", "program": "our DFT code", "known_error": "We have no test with 4f electrons held in the core, and in our tests on 54 other crystals with direct gaps over 1.2 eV, it missed the refractive index measured below the gap by 3% on average."}, "notes": ["If p, d or f levels of Sb and Te form a band edge, spin–orbit coupling mixes them, which can shrink the spread between polarisations. The 4f electrons of Dy are held in the core, so every transition from or to them is missing, and the real crystal can absorb light below these onsets.", "The onsets share the error of HSE06's gap. In our tests on six semiconductors with 4f electrons in the core, HSE06's gap was narrower than the measured one, mostly an edge of absorption, by 0.35 eV on average and by up to 0.6.", "Coordinates of k are in the reciprocal axes of the conventional cell.", "The remaining notes are on the crystal's structure and ground state.", "Dy is calculated as trivalent, with its 4f electrons held in the core, so their moment and levels are left out. Its PAW file is pslibrary's, regenerated with an added f projector that was set by agreement with VASP.", "The gap in r²SCAN+rVV10 is typically 20 to 30% too narrow, by our tests.", "With spin–orbit coupling a gap in r²SCAN+rVV10 is usually too narrow, so it needn't be nearer the real one than the gap without.", "The ground state's values with spin–orbit coupling are our DFT code's without it, plus the changes that VASP finds in r²SCAN, since our DFT code can't add it with our PAW files that hold 4f electrons in the core."], "caution": "Some of these results are doubtful; see the notes after them.", "structure": {"cell": {"a": 7.772, "b": 4.449, "c": 8.487, "beta": 107.46}, "sites": [["K", "1a", 0, 0, 0], ["K", "1e", 0.5, 0.5, 0], ["Dy", "1f", 0, 0.5, 0.5], ["Sb", "1g", 0.5, 0, 0.5], ["Te", "2m", 0.237, 0, 0.7095], ["Te", "2n", 0.2632, 0.5, 0.2908]], "relaxed_in": "r²SCAN+rVV10", "starting_structure": "a calculated one from the Alexandria database"}, "values": {"refractive_index_at_long_wavelengths": 3.01, "electronic_permittivity": 9.05, "refractive_index_at_589_nm": 3.98, "refractive_index_at_589_nm_by_polarisation": {"nearly perpendicular to the ab plane": 3.17, "at 3° from a": 4.29, "along b": 4.38}, "birefringence_at_long_wavelengths": 0.4, "birefringence_at_589_nm": 1.207, "abbe_number": null, "onset_of_direct_absorption_at_1_per_μm_eV": 1.93, "onset_above_band_gap_eV": 0.2, "onset_of_direct_absorption_at_10_per_μm_eV": 2.26, "direct_absorption_at_589_nm_per_μm": 2.0, "efficiency_of_an_ideal_solar_cell_0.5_μm_thick_by_direct_absorption_percent": 21.8}, "ground_state": {"method": "r²SCAN+rVV10", "program": "our DFT code", "energy_above_hull_meV_per_atom": 3, "magnetic_order_without_4f_moments": "none"}, "notes_on_the_results": {"notes": ["Every transition is moved up by 0.26 eV, which makes the least direct gap 1.81 eV, as in HSE06. The band gap in HSE06 is 1.74 eV, and without phonons nothing is absorbed between the two.", "The transition across r²SCAN+rVV10's least direct gap, at the zone-boundary point k = (0.5, 0, 0), is allowed: its Kane energy 2|p|²/m is 1.85 eV, as a mean over polarisations.", "Some polarisation reaches 1 per μm at 1.83 eV, and at 2.32 eV all of them do, a spread of 0.49 eV. The first polarisation lies at 9° from a and the last nearly perpendicular to the ab plane, 87° apart.", "Up to 9 eV, the mean ε₂, smoothed by 0.1 eV, has peaks of 14 at 3.4 eV and 3.1 at 8.5 eV.", "Light of 589 nm lies above the direct gap, so the index there is the real part of a complex one, which we haven't tested and which can change fast with the wavelength. The mean index rises by 0.7549 from 656 to 486 nm, for an Abbe number of 4.0, which doesn't count, since the crystal absorbs at or near those wavelengths.", "Sunlight (AM1.5G) offers 21.4 mA/cm² above the band gap of 1.74 eV, of which a film 500 nm thick on a mirror, with no reflection at its front, absorbs 16.6 by direct transitions. With only the radiative loss of a perfect absorber with that gap, a film's efficiency would be 21.8%.", "Spin–orbit coupling, which is left out, narrows the least direct gap by an estimated 0.18 eV, and may move the onsets by as much. The absorption at 589 nm could then be much stronger.", "The remaining notes are on the crystal's structure and ground state.", "The ground state's band edges weren't searched for again with spin–orbit coupling, so its gap with that may be too wide."]}, "run_times": {"this_property": ["Our DFT code, HSE06 single point with band energies (8 atoms, 54 k-points, bands at 8 k-points): 5.7 min on 16 vCPUs (Intel Xeon).", "Our DFT code, r²SCAN+rVV10 single point with independent-particle optics (8 atoms, 60 k-points, 30-point k-mesh for the optics, 108 bands, k·p interpolation between the k-points): 94 s on 4 vCPUs (Intel Xeon).", "Our DFT code, r²SCAN+rVV10 single point with independent-particle optics (8 atoms, 60 k-points, 1 k-point for the optics, 22 empty bands): 45 s on 4 vCPUs (Intel Xeon).", "Together these used 1.7 vCPU-hours."]}}